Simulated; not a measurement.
{"material": "Sc₅Sn₃ on SiGe(001)", "family": "metallic compounds on silicon and germanium", "design": {"semiconductor": "SiGe", "face": "(001)", "contact": "Sc5Sn3"}, "name": "Sc₅Sn₃ on SiGe(001)", "semiconductor": "SiGe", "semiconductor_face": "(001)", "contact": "Sc5Sn3", "contact_structure": "relaxed from COD 8104090", "contact_space_group": "P6_3/mcm", "spin": "none, so any magnetic order is left out", "terminating_element": null, "segregated_element": null, "method": "Periodic cells of alternating semiconductor and contact, each with two interfaces and its own orientation of the contact, which takes the strain. The learned potential PET-MAD chose each cell's endings and arrangement. Our DFT code then relaxed all but the semiconductor's middle in r²SCAN (PAW, 480 eV). A barrier joins r²SCAN's Fermi level to the bulk's HSE06 band edges through the electrostatic potential in that middle, with spin–orbit coupling in the valence edge. It and the interface energy are means of the cell's two interfaces. The interface energy is against the bulk semiconductor and the strained contact, whose strain energy is the learned potential's, at the chemical potentials given, which are in the middle of any range that is left free, and against the pure element for any added atoms. That with no reservoir has each cell at the potentials that favour it least, of those that the two crystals allow. A relaxation has settled once its forces are under 0.12 eV/Å and the next step promises under 0.03 eV, or once they are under 0.35 eV/Å and two steps have gained under 0.03 eV.", "check_against_measurements": {"summary": "This method failed its comparison with measurements on such contacts. Against published barriers of 12 compound contacts on Si and Ge, half of them sputtered nitrides and most with one reading, it was 0.30 eV off (root mean square). The difference between two contacts was 0.36 eV off, which is worse than the 0.26 eV of predicting none, and had the right sign in only 7 of 18 pairs that differ by 0.2 eV or more. Three of the nitrides, including the worst miss, had an amorphous layer at the interface, which the calculation lacks, but it fails without them too. SiGe and interface energies are unchecked. So these values are this method's, and aren't known to be a real contact's.", "properties": {}}, "notes": ["every interface is clean and at 0 K; the search lets the outer 3 to 4 Å of each crystal mix, which for a reactive metal can take up most or all of the contact, as that may be only 11 Å thick", "the search is short and can miss the lowest arrangement, and the barriers have no image lowering or band bending", "the k-mesh is shifted to leave out the zone's centre, so states at a band's very edge aren't sampled; a negative barrier means that the Fermi level lies in the band, and its size is rough", "VASP supplied the band edges' small steps from the k-mesh to the true extrema, and the spin–orbit shift", "SiGe is an ordered crystal, which stands for the alloy with equal parts"], "caution": "Some of these results are doubtful; see the notes after them.", "electron_barrier_eV": 0.29, "hole_barrier_eV": 0.75, "hse06_band_gap_eV": 1.03, "interface_energy_J_per_m2": -0.13, "interface_energy_with_no_reservoir_J_per_m2": 0.82, "values_are": "means over the cells", "cells_without_a_result": 0, "barrier_standard_error_eV": 0.14, "barrier_standard_error_is": "from the 0.14 eV by which such a contact's cells usually scatter", "chemical_potentials_against_the_elements_eV": {"Si": 0.01, "Ge": 0.01, "Sc": -0.66, "Sn": -1.1}, "cells": [{"contact_face": "(10-10)", "contact_strains_percent": [-3.5, -6.9], "area_angstrom2": 92.2, "formula": "Ge54Sc43Si53Sn16", "electron_barrier_eV": 0.29, "hole_barrier_eV": 0.75, "interface_energy_J_per_m2": -0.13, "rough_electron_barriers_at_the_semiconductors_upper_and_lower_faces_from_the_field_in_its_middle_eV": [0.21, 0.37], "depth_of_the_deepest_atom_whose_bonding_differs_from_the_bulks_angstrom": 4.1, "k_mesh": [4, 2, 1], "largest_force_eV_per_angstrom": 0.096, "relaxation_settled": true, "thickest_mixed_layer_angstrom": 5.1, "contact_atoms": 59, "contact_atoms_over_3.6_angstrom_from_the_semiconductors": 29, "structure_from_the_learned_potential": {"lattice_angstrom": [[7.841, 0.0, 0.0], [0.0, 11.762, 0.0], [-3.577, -2.549, 37.94]], "species": ["Sc", "Sc", "Sn", "Sc", "Sn", "Sn", "Sn", "Sc", "Sc", "Sc", "Sc", "Sc", "Sc", "Si", "Sc", "Si", "Sc", "Si", "Sc", "Si", "Si", "Ge", "Ge", "Ge", "Sc", "Sc", "Ge", "Ge", "Ge", "Si", "Si", "Si", "Si", "Si", "Si", "Ge", "Ge", "Ge", "Ge", "Ge", "Ge", "Si", "Si", "Si", "Si", "Si", "Si", "Ge", "Ge", "Ge", "Ge", "Ge", "Ge", "Si", "Si", "Si", "Si", "Si", "Si", "Ge", "Ge", "Ge", "Ge", "Ge", "Ge", "Si", "Si", "Si", "Si", "Si", "Si", "Ge", "Ge", "Ge", "Ge", "Ge", "Ge", "Si", "Si", "Si", "Si", "Si", "Si", "Ge", "Ge", "Ge", "Ge", "Ge", "Ge", "Si", "Si", "Si", "Si", "Si", "Si", "Ge", "Ge", "Ge", "Ge", "Ge", "Ge", "Si", "Si", "Si", "Si", "Si", "Si", "Ge", "Ge", "Ge", "Ge", "Ge", "Ge", "Sc", "Si", "Si", "Si", "Si", "Si", "Si", "Ge", "Sc", "Sc", "Ge", "Ge", "Sc", "Ge", "Ge", "Sc", "Sc", "Sc", "Sc", "Sc", "Ge", "Sc", "Sn", "Sn", "Sn", "Sc", "Sn", "Sc", "Sc", "Sc", "Sc", "Sc", "Sc", "Sc", "Sc", "Sc", "Sc", "Sn", "Sn", "Sn", "Sn", "Sn", "Sn", "Sn", "Sn", "Sc", "Sc", "Sc", "Sc", "Sc", "Sc", "Sc", "Sc"], "cartesian_positions_angstrom": [[7.615, 3.464, -15.326], [3.354, 6.452, -15.244], [4.71, 3.492, -15.248], [7.666, 9.391, -15.182], [6.263, 6.523, -15.218], [4.734, 9.392, -15.12], [6.328, 0.549, -15.138], [3.369, 0.556, -15.121], [2.403, 3.548, -13.651], [0.631, 6.41, -13.483], [2.524, 9.418, -13.37], [0.655, 0.543, -13.24], [5.627, 4.977, -12.804], [-0.055, 3.339, -12.693], [5.384, 2.063, -12.613], [3.064, 6.184, -12.587], [5.679, 10.84, -12.552], [-0.0, 9.143, -12.516], [5.224, 7.89, -12.455], [3.238, 0.353, -12.4], [3.698, 3.831, -11.365], [7.202, 6.548, -11.095], [3.842, 9.745, -10.716], [7.662, 1.372, -10.712], [1.779, 7.773, -10.634], [1.138, 4.451, -10.608], [-0.032, 10.361, -10.416], [3.728, 1.663, -10.328], [3.979, 5.938, -10.185], [5.78, 9.78, -9.178], [1.999, 9.998, -9.09], [5.833, 1.786, -9.132], [6.101, 5.86, -9.106], [1.714, 1.938, -9.1], [2.041, 5.976, -8.706], [5.951, 3.829, -7.755], [5.932, 7.83, -7.714], [5.796, 11.669, -7.654], [1.978, 3.867, -7.573], [1.885, 0.083, -7.58], [2.0, 8.039, -7.544], [3.878, 0.011, -6.234], [4.002, 3.901, -6.281], [4.003, 7.863, -6.248], [-0.088, -0.022, -6.241], [-0.015, 3.904, -6.241], [-0.009, 7.872, -6.245], [3.921, 1.96, -4.852], [3.921, 5.881, -4.852], [3.921, 9.802, -4.852], [0.0, 1.96, -4.852], [0.0, 5.881, -4.852], [0.0, 9.802, -4.852], [5.881, 9.802, -3.465], [5.881, 1.96, -3.465], [5.881, 5.881, -3.465], [1.96, 9.802, -3.465], [1.96, 1.96, -3.465], [1.96, 5.881, -3.465], [5.881, 0.0, -2.079], [5.881, 3.921, -2.079], [5.881, 7.841, -2.079], [1.96, 0.0, -2.079], [1.96, 3.921, -2.079], [1.96, 7.841, -2.079], [0.0, 7.841, -0.693], [0.0, 0.0, -0.693], [0.0, 3.921, -0.693], [3.921, 7.841, -0.693], [3.921, 0.0, -0.693], [3.921, 3.921, -0.693], [0.0, 9.802, 0.693], [0.0, 1.96, 0.693], [0.0, 5.881, 0.693], [3.921, 9.802, 0.693], [3.921, 1.96, 0.693], [3.921, 5.881, 0.693], [1.96, 5.881, 2.079], [1.96, 9.802, 2.079], [1.96, 1.96, 2.079], [5.881, 5.881, 2.079], [5.881, 9.802, 2.079], [5.881, 1.96, 2.079], [1.96, 7.841, 3.465], [1.96, 0.0, 3.465], [1.96, 3.921, 3.465], [5.881, 7.841, 3.465], [5.881, 0.0, 3.465], [5.881, 3.921, 3.465], [3.921, 3.921, 4.852], [3.921, 7.841, 4.852], [3.921, 0.0, 4.852], [7.841, 3.921, 4.852], [7.841, 7.841, 4.852], [7.841, 0.0, 4.852], [3.889, 5.858, 6.201], [3.922, 9.81, 6.256], [3.908, 1.976, 6.264], [7.856, 5.872, 6.195], [7.853, 9.81, 6.272], [7.862, 1.96, 6.284], [5.873, 5.725, 7.5], [1.946, 5.879, 7.596], [5.87, 1.94, 7.65], [5.891, 9.767, 7.689], [1.971, 9.885, 7.691], [1.98, 2.056, 7.725], [5.876, 7.57, 8.924], [2.106, 7.811, 8.977], [5.814, 3.886, 9.052], [1.808, 4.044, 9.133], [2.134, 0.128, 9.146], [5.937, 0.062, 9.149], [4.063, 9.534, 9.699], [0.041, 7.696, 10.129], [3.843, 4.503, 10.369], [0.144, 0.031, 10.468], [7.65, 4.107, 10.648], [4.372, 6.8, 10.755], [4.06, 0.359, 10.775], [7.797, 9.631, 11.393], [5.856, 2.353, 11.899], [2.211, 7.85, 11.955], [0.064, 6.211, 12.025], [3.62, 10.18, 12.341], [5.797, 8.242, 12.559], [3.502, 3.581, 12.555], [0.393, 1.102, 12.601], [5.497, 5.28, 12.723], [6.042, 11.249, 12.749], [0.903, 3.806, 13.124], [2.987, 1.06, 13.306], [1.19, 10.249, 13.65], [2.252, 8.012, 14.79], [0.026, 6.707, 15.007], [4.835, 6.87, 15.092], [6.656, 3.868, 15.105], [6.708, 9.664, 15.189], [3.865, 10.052, 15.197], [5.125, 1.058, 15.167], [3.667, 3.868, 15.214], [0.205, 1.057, 15.253], [0.901, 3.884, 17.01], [1.006, 9.716, 17.015], [2.91, 6.834, 17.156], [2.949, 0.969, 16.963], [5.803, 5.379, 17.586], [5.894, 11.246, 17.64], [5.851, 8.301, 17.68], [5.876, 2.441, 17.656], [0.367, 6.811, 18.155], [0.447, 0.948, 18.168], [3.43, 3.888, 18.149], [3.488, 9.798, 18.209], [4.354, 6.836, 19.802], [4.333, 0.959, 19.705], [7.352, 3.921, 19.742], [7.377, 9.769, 19.785], [1.931, 8.299, 20.266], [1.926, 2.434, 20.251], [1.92, 5.38, 20.254], [1.951, 11.229, 20.276], [4.851, 3.905, 20.918], [4.883, 9.774, 20.963], [6.852, 6.84, 20.97], [6.84, 0.957, 20.861]]}, "structure_relaxed_in_r2scan": {"lattice_angstrom": [[7.841, 0.0, 0.0], [0.0, 11.762, 0.0], [-3.582, -2.58, 37.956]], "species": ["Sc", "Sc", "Sn", "Sc", "Sn", "Sn", "Sn", "Sc", "Sc", "Sc", "Sc", "Sc", "Sc", "Si", "Sc", "Si", "Sc", "Si", "Sc", "Si", "Si", "Ge", "Ge", "Ge", "Sc", "Sc", "Ge", "Ge", "Ge", "Si", "Si", "Si", "Si", "Si", "Si", "Ge", "Ge", "Ge", "Ge", "Ge", "Ge", "Si", "Si", "Si", "Si", "Si", "Si", "Ge", "Ge", "Ge", "Ge", "Ge", "Ge", "Si", "Si", "Si", "Si", "Si", "Si", "Ge", "Ge", "Ge", "Ge", "Ge", "Ge", "Si", "Si", "Si", "Si", "Si", "Si", "Ge", "Ge", "Ge", "Ge", "Ge", "Ge", "Si", "Si", "Si", "Si", "Si", "Si", "Ge", "Ge", "Ge", "Ge", "Ge", "Ge", "Si", "Si", "Si", "Si", "Si", "Si", "Ge", "Ge", "Ge", "Ge", "Ge", "Ge", "Si", "Si", "Si", "Si", "Si", "Si", "Ge", "Ge", "Ge", "Ge", "Ge", "Ge", "Sc", "Si", "Si", "Si", "Si", "Si", "Si", "Ge", "Sc", "Sc", "Ge", "Ge", "Sc", "Ge", "Ge", "Sc", "Sc", "Sc", "Sc", "Sc", "Ge", "Sc", "Sn", "Sn", "Sn", "Sc", "Sn", "Sc", "Sc", "Sc", "Sc", "Sc", "Sc", "Sc", "Sc", "Sc", "Sc", "Sn", "Sn", "Sn", "Sn", "Sn", "Sn", "Sn", "Sn", "Sc", "Sc", "Sc", "Sc", "Sc", "Sc", "Sc", "Sc"], "cartesian_positions_angstrom": [[7.63, 3.485, -15.354], [3.332, 6.492, -15.237], [4.725, 3.538, -15.267], [7.704, 9.439, -15.209], [6.245, 6.561, -15.203], [4.758, 9.424, -15.126], [6.302, 0.554, -15.188], [3.347, 0.601, -15.168], [2.411, 3.581, -13.681], [0.609, 6.413, -13.436], [2.547, 9.525, -13.361], [0.663, 0.646, -13.365], [5.644, 4.999, -12.777], [-0.063, 3.403, -12.741], [5.4, 2.081, -12.71], [3.055, 6.164, -12.568], [5.686, 10.883, -12.554], [0.013, 9.182, -12.51], [5.217, 7.903, -12.459], [3.219, 0.447, -12.485], [3.686, 3.785, -11.376], [7.187, 6.586, -11.046], [3.879, 9.685, -10.686], [7.65, 1.236, -10.78], [1.774, 7.788, -10.651], [1.136, 4.452, -10.664], [-0.063, 10.328, -10.365], [3.794, 1.607, -10.35], [3.941, 5.875, -10.195], [5.788, 9.727, -9.114], [2.005, 9.998, -9.068], [5.872, 1.752, -9.13], [6.05, 5.862, -9.088], [1.753, 1.92, -9.141], [1.986, 5.969, -8.714], [5.951, 3.817, -7.767], [5.912, 7.801, -7.669], [5.81, 11.652, -7.639], [1.983, 3.857, -7.579], [1.898, 0.096, -7.573], [1.988, 8.027, -7.547], [3.893, 0.012, -6.228], [4.005, 3.905, -6.277], [3.983, 7.855, -6.235], [-0.077, -0.024, -6.235], [-0.012, 3.901, -6.247], [-0.013, 7.864, -6.234], [3.921, 1.96, -4.852], [3.921, 5.881, -4.852], [3.921, 9.802, -4.852], [0.0, 1.96, -4.852], [0.0, 5.881, -4.852], [0.0, 9.802, -4.852], [5.881, 9.802, -3.465], [5.881, 1.96, -3.465], [5.881, 5.881, -3.465], [1.96, 9.802, -3.465], [1.96, 1.96, -3.465], [1.96, 5.881, -3.465], [5.881, 0.0, -2.079], [5.881, 3.921, -2.079], [5.881, 7.841, -2.079], [1.96, 0.0, -2.079], [1.96, 3.921, -2.079], [1.96, 7.841, -2.079], [0.0, 7.841, -0.693], [0.0, 0.0, -0.693], [0.0, 3.921, -0.693], [3.921, 7.841, -0.693], [3.921, 0.0, -0.693], [3.921, 3.921, -0.693], [0.0, 9.802, 0.693], [0.0, 1.96, 0.693], [0.0, 5.881, 0.693], [3.921, 9.802, 0.693], [3.921, 1.96, 0.693], [3.921, 5.881, 0.693], [1.96, 5.881, 2.079], [1.96, 9.802, 2.079], [1.96, 1.96, 2.079], [5.881, 5.881, 2.079], [5.881, 9.802, 2.079], [5.881, 1.96, 2.079], [1.96, 7.841, 3.465], [1.96, 0.0, 3.465], [1.96, 3.921, 3.465], [5.881, 7.841, 3.465], [5.881, 0.0, 3.465], [5.881, 3.921, 3.465], [3.921, 3.921, 4.852], [3.921, 7.841, 4.852], [3.921, 0.0, 4.852], [7.841, 3.921, 4.852], [7.841, 7.841, 4.852], [7.841, 0.0, 4.852], [3.888, 5.858, 6.207], [3.904, 9.803, 6.257], [3.917, 1.98, 6.26], [7.866, 5.876, 6.201], [7.827, 9.812, 6.256], [7.87, 1.958, 6.28], [5.88, 5.724, 7.497], [1.952, 5.892, 7.612], [5.881, 1.956, 7.644], [5.879, 9.794, 7.686], [1.929, 9.88, 7.656], [1.991, 2.05, 7.711], [5.883, 7.582, 8.911], [2.072, 7.847, 8.97], [5.843, 3.899, 9.072], [1.82, 4.038, 9.149], [2.161, 0.11, 9.129], [5.962, 0.093, 9.167], [4.056, 9.547, 9.724], [0.022, 7.657, 10.151], [3.863, 4.521, 10.365], [0.17, 0.032, 10.451], [7.679, 4.072, 10.681], [4.411, 6.816, 10.718], [4.091, 0.411, 10.777], [7.82, 9.637, 11.363], [5.866, 2.36, 12.104], [2.251, 7.83, 11.933], [0.111, 6.182, 12.06], [3.622, 10.19, 12.349], [5.832, 8.234, 12.547], [3.473, 3.629, 12.555], [0.436, 1.081, 12.587], [5.494, 5.308, 12.709], [6.068, 11.218, 12.757], [0.901, 3.77, 13.178], [3.018, 1.072, 13.287], [1.188, 10.196, 13.677], [2.284, 7.975, 14.778], [0.05, 6.695, 15.019], [4.846, 6.871, 15.075], [6.623, 3.851, 15.07], [6.693, 9.633, 15.188], [3.848, 10.072, 15.177], [5.147, 1.069, 15.131], [3.634, 3.893, 15.228], [0.228, 1.053, 15.234], [0.87, 3.891, 17.008], [0.997, 9.719, 17.012], [2.928, 6.817, 17.155], [2.954, 0.972, 16.939], [5.786, 5.378, 17.529], [5.898, 11.251, 17.589], [5.842, 8.294, 17.694], [5.874, 2.451, 17.647], [0.371, 6.804, 18.128], [0.45, 0.95, 18.166], [3.416, 3.881, 18.164], [3.481, 9.81, 18.188], [4.363, 6.825, 19.8], [4.331, 0.958, 19.676], [7.332, 3.939, 19.74], [7.369, 9.787, 19.755], [1.916, 8.291, 20.234], [1.918, 2.445, 20.261], [1.918, 5.38, 20.27], [1.948, 11.235, 20.281], [4.838, 3.901, 20.945], [4.867, 9.781, 20.942], [6.868, 6.849, 20.969], [6.837, 0.961, 20.868]]}}], "notes_on_the_results": {"notes": ["in its cell the two crystals have mixed, so the interface isn't abrupt: the barrier there is that of the mixed layer found, and not of the contact's own crystal and face, and the interface energy includes the heat of that reaction, as far as this thin cell and short search let it go", "the search could add or remove atoms at the chemical potentials given, as if from a reservoir, and the interface energy includes what that gained; had the two crystals been their only source, with pure elements left over, the same cells would give 0.82 J/m², or less if those elements reacted in turn"]}, "run_times": ["structure search with the learned potential PET-MAD (166 atoms): 801 s on 16 vCPUs (AMD EPYC).", "r²SCAN relaxation in our DFT code (166 atoms): 182 s on 16 vCPUs (AMD EPYC).", "r²SCAN single point in our DFT code (166 atoms): 647 s on 16 vCPUs (AMD EPYC)."]}